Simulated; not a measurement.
{"formula": "MoN", "space_group": "P-6m2", "property": "thermal expansion", "method": {"name": "the quasi-harmonic approximation to first order (Grüneisen's relation), by finite displacements in r²SCAN", "program": "The DFT code for the forces and stresses, with our own scripts for the phonons and their sums", "known_error": "In our test of r²SCAN on 24 metals, mostly elements, the mean coefficient near 300 K was typically 10% from the measured one, and nine in ten were within 27%, while along an axis r²SCAN and PBEsol differed by up to 7 × 10⁻⁶/K in seven metals, and by 17 in a layered one."}, "notes": ["The phonons are frozen waves at 16 special wavevectors, in supercells of up to 12 atoms, with the crystal pulled and pushed by up to 0.8%.", "The modes and the stiffness are kept as at 0 K, so above 300 K a real crystal's coefficient usually rises further than these do.", "The full quasi-harmonic approximation, which lets the crystal soften as it swells, is no surer than the first order. Here the full approximation takes each frequency as a straight line in the strain. In our test on seven cubic crystals, a fifth to a third of its rise over the first-order value came from that simplification.", "In our test, a finer set of wavevectors typically moved the Grüneisen parameter of a group of modes by under 0.1, but by up to 0.4, and its mean frequency by up to 6%.", "The listed modes are at the volume of 0 K, and their Grüneisen parameters are for pressure from all sides. A single mode's is less sure than a group's, above all at a low frequency.", "In a metal the axes are much less sure than their mean.", "Left out are defects, melting and other changes of phase, and any anharmonicity beyond the modes' shift with strain.", "A mean coefficient is over the directions, and at one temperature unless a range is named. The bulk moduli are Reuss's bound. Those at 0 and 300 K are the static lattice's at those temperatures' volumes, so they have only the softening that comes from swelling. The modes are grouped by frequency, and their Grüneisen parameters are weighted by heat capacity. Those, the thermal pressures and any compliances are at the volume of 0 K with zero-point motion, and the mean coefficient is the thermal pressure over three times the modulus there.", "Wavevectors q are in the reciprocal axes of the conventional cell."], "caution": "The crystal's structure or ground state is in some doubt; see the notes after the results.", "values": {"mean_linear_expansion_at_300_K_1e-6_per_K": 7.8, "expansion_by_axis_at_300_K_1e-6_per_K": {"a": 6.2, "b": 6.2, "c": 11.0}, "thermal_pressure_by_axis_at_300_K_MPa_per_K": {"a": 7.5, "b": 7.5, "c": 10.9}, "compliances_at_0_K_per_TPa": {"S11 + S12": 1.53, "S13": -0.48, "S33": 1.66}, "mean_linear_expansion_by_temperature_1e-6_per_K": {"100 K": 3.2, "200 K": 6.4, "300 K": 7.8, "400 K": 8.5, "500 K": 8.8, "700 K": 9.2, "1000 K": 9.5, "1300 K": 9.6}, "mean_linear_expansion_from_300_to_1000_K_1e-6_per_K": 9.0, "fully_quasi_harmonic_expansion_at_300_K_1e-6_per_K": 8.3, "electrons_part_of_expansion_1e-6_per_K": 0.1, "mean_gruneisen_parameter_at_300_K": 2.47, "mean_frequency_by_half_of_the_modes_cm-1": {"lower": 188, "upper": 445}, "gruneisen_parameter_by_half_of_the_modes": {"lower": 2.5, "upper": 2.5}, "part_of_mean_expansion_by_half_of_the_modes_1e-6_per_K": {"lower": 4.4, "upper": 3.3}, "thermal_pressure_at_300_K_MPa_per_K": 8.3, "zero_point_swelling_percent_of_volume": 0.61, "volume_at_300_K_Å3_per_atom": 10.18, "density_at_300_K_g_per_cm3": 8.97, "static_bulk_modulus_GPa": 366, "bulk_modulus_at_0_K_GPa": 358, "bulk_modulus_at_300_K_GPa": 352, "heat_capacity_at_constant_pressure_at_300_K_J_per_K_mol_atoms": 21.0, "specific_heat_at_300_K_J_per_g_K": 0.382, "electrons_part_of_heat_capacity_J_per_K_mol_atoms": 0.4, "calculated_wavevectors": [{"at": "q = (1/6, 0, 0)", "percent_of_zone": 3.7, "modes_as_cm-1_and_gruneisen_parameter": [[76, 2.9], [105, 1.2], [170, 1.83], [419, 3.57], [482, 1.95], [505, 1.76]]}, {"at": "M", "percent_of_zone": 1.9, "modes_as_cm-1_and_gruneisen_parameter": [[123, 4.4], [145, 0.6], [186, 3.15], [203, 11.0], [428, 2.32], [575, 1.56]]}, {"at": "q = (1/6, 1/6, 0)", "percent_of_zone": 3.7, "modes_as_cm-1_and_gruneisen_parameter": [[104, 3.3], [171, 1.3], [225, 2.02], [309, 5.61], [466, 2.02], [532, 1.62]]}, {"at": "q = (1/3, 1/6, 0)", "percent_of_zone": 7.4, "modes_as_cm-1_and_gruneisen_parameter": [[115, 4.3], [192, 1.63], [200, 12.0], [219, 2.42], [460, 2.13], [564, 1.58]]}, {"at": "q = (1/6, 0, 1/6)", "percent_of_zone": 7.4, "modes_as_cm-1_and_gruneisen_parameter": [[117, 1.9], [130, 1.0], [196, 2.21], [391, 3.71], [454, 2.01], [484, 1.81]]}, {"at": "q = (1/2, 0, 1/6)", "percent_of_zone": 3.7, "modes_as_cm-1_and_gruneisen_parameter": [[152, 1.4], [169, 2.4], [227, 2.26], [329, 5.05], [420, 2.28], [560, 1.6]]}, {"at": "q = (1/6, 1/6, 1/6)", "percent_of_zone": 7.4, "modes_as_cm-1_and_gruneisen_parameter": [[157, 1.6], [178, 1.69], [231, 2.27], [346, 4.52], [450, 2.08], [516, 1.68]]}, {"at": "q = (1/3, 1/6, 1/6)", "percent_of_zone": 14.8, "modes_as_cm-1_and_gruneisen_parameter": [[179, 1.97], [192, 2.1], [220, 2.27], [320, 5.12], [455, 2.11], [544, 1.63]]}, {"at": "q = (1/6, 0, 1/3)", "percent_of_zone": 7.4, "modes_as_cm-1_and_gruneisen_parameter": [[148, 2.5], [160, 1.7], [268, 1.8], [407, 2.14], [416, 2.77], [448, 2.14]]}, {"at": "q = (1/2, 0, 1/3)", "percent_of_zone": 3.7, "modes_as_cm-1_and_gruneisen_parameter": [[139, 3.2], [192, 2.36], [267, 1.6], [395, 2.25], [437, 3.05], [525, 1.71]]}, {"at": "q = (1/6, 1/6, 1/3)", "percent_of_zone": 7.4, "modes_as_cm-1_and_gruneisen_parameter": [[177, 2.02], [189, 2.09], [269, 1.83], [410, 2.83], [423, 2.43], [488, 1.82]]}, {"at": "q = (1/3, 1/6, 1/3)", "percent_of_zone": 14.8, "modes_as_cm-1_and_gruneisen_parameter": [[162, 2.6], [215, 2.3], [257, 1.63], [423, 2.69], [445, 2.42], [517, 1.75]]}, {"at": "q = (1/6, 0, 1/2)", "percent_of_zone": 3.7, "modes_as_cm-1_and_gruneisen_parameter": [[167, 2.5], [185, 2.11], [286, 1.64], [403, 2.12], [434, 2.08], [458, 2.46]]}, {"at": "L", "percent_of_zone": 1.9, "modes_as_cm-1_and_gruneisen_parameter": [[119, 4.6], [212, 2.2], [253, 1.34], [376, 2.17], [477, 2.65], [506, 1.84]]}, {"at": "q = (1/6, 1/6, 1/2)", "percent_of_zone": 3.7, "modes_as_cm-1_and_gruneisen_parameter": [[182, 2.71], [209, 2.2], [268, 1.44], [409, 2.21], [453, 2.62], [471, 1.92]]}, {"at": "q = (1/3, 1/6, 1/2)", "percent_of_zone": 7.4, "modes_as_cm-1_and_gruneisen_parameter": [[146, 3.7], [228, 2.39], [243, 1.38], [424, 2.17], [473, 2.52], [506, 1.86]]}]}, "measured": ["Measured on MoN (P63mc): bulk modulus 345 GPa (powder, synchrotron X-ray diffraction in a diamond anvil cell).", "Measured on MoN (hexagonal delta, P63mc): bulk modulus 335 GPa (powder, synchrotron XRD in diamond-anvil cell).", "Measured on MoN (hexagonal): density 9.2 g/cm³ (298 K).", "Measured on MoN (hexagonal): density 9.18 g/cm³ (theoretical (full) density).", "Measured on MoN (P63mc): volume 10.01 Å³/atom (diffraction)."], "structure": {"cell": {"a": 2.862, "c": 2.84}, "sites": [["Mo", "1a", 0, 0, 0], ["N", "1d", "1/3", "2/3", 0.5]], "relaxed_in": "r²SCAN", "starting_structure": "a calculated one from the Open Quantum Materials Database"}, "ground_state": {"method": "r²SCAN", "program": "dft", "energy_above_hull_meV_per_atom": 140, "magnetic_order": "none"}, "notes_on_the_results": {"notes": ["The wavevectors were chosen by the learned potentials PET-OMAD and PET-MAD, which give 7.0 and 4.6 × 10⁻⁶/K for the mean coefficient, on structures that the potentials relaxed and DFT didn't. In our tests such a set typically missed a denser one's mean coefficient by 1%, and one time in ten by 4%, and an axis by three times as much.", "No mode at these wavevectors has a negative Grüneisen parameter.", "In DFT the crystal has no imaginary mode at the wavevectors that were calculated for these numbers, near the volume that zero-point motion gives it. The electrons are smeared by 0.25 eV, which can hide an instability that comes from states near the Fermi level. The crystal is stable throughout the zone in the learned potentials PET-OMAD, PET-MAD and PET-OMat, on structures that the potentials relaxed and DFT didn't.", "A separate calculation of its harmonic spectrum, by frozen waves, found no imaginary mode at its own wavevectors.", "The remaining notes are on the crystal's structure and ground state.", "Another structure of this formula, a measured one (COD 1532798) in space group P6_3mc, lies 107 meV per atom below the crystal."]}, "run_times": {"this_property": ["The learned potential PET-OMAD, relaxation, and quasi-harmonic phonons in supercells (2-atom unit cell): 27 s on 4 vCPUs (Intel Xeon).", "The learned potential PET-MAD, relaxation, and quasi-harmonic phonons in supercells (2-atom unit cell): 36 s on 4 vCPUs (Intel Xeon).", "The learned potential PET-OMat, relaxation, and quasi-harmonic phonons in supercells (2-atom unit cell): 26 s on 4 vCPUs (Intel Xeon).", "r²SCAN single point, 42 runs: from 9 s (2 atoms, 24×24×24 k-mesh) to 38 s (12 atoms, 216 k-points) on 4 vCPUs, summing to 14 min.", "r²SCAN single point, 172 runs (12 atoms): from 9 s (240 k-points) to 20 s (252 k-points) on 16 vCPUs, summing to 36 min.", "Together these used 11 vCPU-hours."]}}